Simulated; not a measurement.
{"formula": "MgMnCm2O6", "space_group": "P2_1/c", "property": "effective masses", "method": {"name": "r²SCAN+U without spin–orbit coupling or phonons, as the bare bands' conductivity masses, averaged over each edge's carriers at 300 K", "program": "The DFT code and BoltzTraP2 26.3.1"}, "notes": ["A carrier's mass is the harmonic mean over directions.", "The distance to the next band is the least at one k-point, among the states within 0.1 eV of the edge.", "The moments are held in their order, which a real crystal may have lost at 300 K. Another order, even of nearly the same energy, can halve or double a heavy mass.", "Values are capped at 50 mₑ. A heavier mass is only rough, and the interpolation's noise can make it far too light.", "These masses can depend strongly on the U, and with the same U two codes differed by a quarter in one of our tests. Real carriers in such a crystal may hop as small polarons, which are left out.", "In reality an actinide's 5f bands are much changed by spin–orbit coupling and by correlation, which are left out, so the figures for any edge that is made of them are only a rough guide.", "The remaining notes are on the crystal's structure and ground state.", "Nearly all the compounds of Cm from which the hull is built are copies of like elements' compounds, so a missing competing phase is likelier than usual.", "In our tests on oxides, the gap in r²SCAN with a U missed measured ones by 0.5 eV on average, and was about as often too wide as too narrow.", "With spin–orbit coupling a gap in r²SCAN+U is usually too narrow, so it needn't be nearer the real one than the gap without.", "r²SCAN+U can choose the wrong magnetic order, or give one to a crystal that really has none."], "caution": "Some of these results are doubtful; see the notes after them.", "structure": {"cell": {"a": 5.387, "b": 5.523, "c": 9.382, "beta": 125.19}, "sites": [["Mg", "2a", 0, 0, 0], ["Mn", "2d", 0.5, 0, 0.5], ["Cm", "4e", 0.2379, 0.0511, 0.7498], ["O", "4e", 0.1739, 0.1992, 0.456], ["O", "4e", 0.2557, 0.718, 0.4529], ["O", "4e", 0.3454, 0.0223, 0.2597]], "relaxed_in": "r²SCAN+U (U = 1.7 eV on Mn)", "starting_structure": "a guess, made by putting other elements into another crystal's structure, with its cell estimated from like compounds, by learned potentials and a fit to DFT's volumes"}, "values": {"electron_mass_mₑ": 8.1, "electron_masses_by_direction_mₑ": {"normal to the ab plane": 5.0, "along a": 7.4, "along b": 28}, "electron_density_of_states_mass_mₑ": 11, "effective_density_of_conduction_states_at_300_K_per_cm3": 8.6e+20, "distance_to_the_next_conduction_band_of_its_spin_eV": 0.0, "hole_mass_mₑ": 19, "hole_masses_by_direction_mₑ": {"at 8° from the normal to the ab plane": 9.0, "at 8° from a": 26, "along b": "over 50"}, "hole_density_of_states_mass_mₑ": 16, "effective_density_of_valence_states_at_300_K_per_cm3": 1.6e+21, "distance_to_the_next_valence_band_of_its_spin_eV": 0.0}, "ground_state": {"method": "r²SCAN+U", "program": "dft", "energy_above_hull_meV_per_atom": 0, "magnetic_order": "antiferromagnetic"}, "notes_on_the_results": {"notes": ["Two bands of one spin meet at the conduction bottom, to within 5 meV.", "Holes: 8.96 mₑ at 8° from the normal to the ab plane, 26.2 at 8° from a and 84 along b, with a harmonic mean of 18.6. Their density-of-states mass, with all bands and valleys, is 16.3 mₑ. At the edge's own wavevector, the next band of its spin lies 0.06 eV lower. Among the states within 0.1 eV of the edge, that vertical distance falls to zero.", "The magnetic cell is twice as large as the crystal's primitive cell. That folds the bands, so the next band can be the same one, brought from another wavevector.", "The remaining notes are on the crystal's structure and ground state.", "The ground state's band edges weren't searched for again with spin–orbit coupling, so its gap with that may be too wide."], "on_the_method": {"known_error": "We have no test on magnets or on bands as narrow as its electrons' and holes', whose masses depend strongly on the functional and the U, and whose real carriers often hop as small polarons."}}, "run_times": {"this_property": ["r²SCAN+U single point with band energies, 9 runs (40 atoms, 96 k-points, spin-polarised): from 4.5 min (bands at 1 k-point) to 16 min (bands at 141 k-points) on 16 vCPUs, summing to 94 min.", "BoltzTraP2, band interpolation and Boltzmann transport (40 atoms, 36 bands, 346 irreducible k-points): 14 s on 4 vCPUs (Intel Xeon).", "Together these used 25 vCPU-hours."]}}